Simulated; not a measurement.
{"formula": "Mg3In6Sn2", "space_group": "P1", "property": "relaxed structure and formation energy", "method": {"name": "r²SCAN", "program": "dft", "known_error": "On alloys and other crystals with few anions or none in our tests, it missed measured formation enthalpies by 0.05 eV per atom and volumes by 1.5% on average. Its competing phases and elements may have used any of our builds. Put on one zero, their energies agreed within 0.13 meV per atom in nine of ten, but about one magnetic run in fifty ended in another state."}, "notes": ["DFT took every step of the relaxation. No distortion of lower symmetry was looked for, except any that an order of spins or orbitals brings, so the crystal may be unstable against one.", "The hull is built from a list of measured and predicted phases of these elements, in the same method. Most of those were relaxed by a learned potential and then loosely by DFT, which in a few left the potential's cell as it was.", "The states at the Fermi level are averaged over about 0.1 eV.", "A label such as Mg1 counts that element's sites, in the structure's order.", "The formation energy is relative to hcp Mg, tetragonal In and grey Sn.", "Our list of phases has no other structure of this formula, so none was compared.", "r²SCAN puts grey tin, the reference for Sn, about 0.1 eV per atom too far below white tin, the metal (against the real difference in Mehl et al., arXiv:2010.07168). So a metal's formation energy can be about 0.1 eV too high for each Sn atom, as our fit to measured intermetallics also finds, with a wide scatter. That changes its energy above the hull only where elemental Sn is a competing phase."], "caution": "Some of these results are doubtful; see the notes after them.", "values": {"formation_energy_eV_per_atom": -0.015, "energy_above_hull_meV_per_atom": 102, "cohesive_energy_eV_per_atom": 2.38, "band_gap_eV": 0.0, "states_at_fermi_level_per_eV_per_atom": 0.42, "unenhanced_sommerfeld_coefficient_mJ_per_K2_per_mol_of_atoms": 0.98, "density_g_per_cm3": 5.97, "volume_Å3_per_atom": 25.25, "magnetic_order": "none", "formation_energy_with_spin_orbit_eV_per_atom": -0.016, "band_gap_with_spin_orbit_eV": 0.0, "states_at_fermi_level_with_spin_orbit_per_eV_per_atom": 0.42, "dimensions_of_bonding": 3, "is_polar": true, "nearest_neighbours_Å": {"Mg–In": 3.02, "Mg–Sn": 3.04, "In–In": 3.05, "In–Sn": 3.06}, "neighbours": {"Mg1": "3 Sn (1 at 3.04, 1 at 3.14 and 1 at 3.18 Å), 5 In at 3.07 to 3.19 Å and 2 Mg at 3.10 and 3.12 Å", "Mg2": "7 In at 3.05 to 3.25 Å, 2 Mg at 3.12 and 3.22 Å and 1 Sn at 3.32 Å", "Mg3": "6 In at 3.02 to 3.25 Å, 2 Mg at 3.10 and 3.22 Å and 3 Sn (1 at 3.23, 1 at 3.30 and 1 at 3.31 Å)", "In1": "2 Mg at 3.05 and 3.25 Å, 2 Sn at 3.06 and 3.08 Å and 5 In at 3.09 to 3.52 Å", "In2": "4 Mg at 3.02 to 3.11 Å, 4 In at 3.05 to 3.37 Å and 1 Sn at 3.06 Å", "In3": "4 Mg at 3.05 to 3.11 Å, 2 Sn at 3.14 Å and 5 In at 3.22 to 3.64 Å", "In4": "4 Mg (1 at 3.06, 2 at 3.07 and 1 at 3.08 Å) and 5 In at 3.09 to 3.40 Å", "In5": "6 In at 3.05 to 3.64 Å, 2 Mg at 3.12 and 3.20 Å and 3 Sn (1 at 3.30, 1 at 3.46 and 1 at 3.52 Å)", "In6": "5 In at 3.14 to 3.58 Å, 3 Sn (1 at 3.17, 1 at 3.47 and 1 at 3.52 Å) and 2 Mg at 3.19 and 3.25 Å", "Sn1": "6 In at 3.06 to 3.47 Å, 1 Sn at 3.10 Å and 3 Mg (1 at 3.14, 1 at 3.23 and 1 at 3.31 Å)", "Sn2": "4 Mg at 3.04 to 3.32 Å, 5 In at 3.08 to 3.52 Å and 1 Sn at 3.10 Å"}, "lowest_mixture_of_other_formulas": [{"formula": "In", "space_group": "Cmce", "share_of_atoms": 0.545, "formation_energy_eV_per_atom": -0.019, "lies_below_the_elements_reference": true, "structure_is_by_analogy": true}, {"formula": "Mg2Sn", "space_group": "Fm-3m", "share_of_atoms": 0.409, "formation_energy_eV_per_atom": -0.26, "structure_is_from": "the Materials Project"}, {"formula": "Sn", "share_of_atoms": 0.045}], "energy_above_that_mixture_meV_per_atom": 102}, "structure": {"cell": {"a": 6.214, "b": 7.001, "c": 8.249, "alpha": 84.05, "beta": 108.17, "gamma": 125.09}, "sites": [["Mg", "1a", 0, 0, 0], ["Mg", "1a", 0.1871, 0.1793, 0.6742], ["Mg", "1a", 0.8015, 0.842, 0.3212], ["In", "1a", 0.2774, 0.8141, 0.6077], ["In", "1a", 0.306, 0.333, 0.3333], ["In", "1a", 0.5557, 0.474, 0.0187], ["In", "1a", 0.686, 0.677, 0.6646], ["In", "1a", 0.7579, 0.2495, 0.4114], ["In", "1a", 0.9706, 0.4196, 0.8346], ["Sn", "1a", 0.1781, 0.6982, 0.2321], ["Sn", "1a", 0.5103, 0.0083, -0.0137]], "relaxed_in": "r²SCAN", "before_relaxation": {"source": "a calculated one from the Alexandria database", "space_group": "P1", "cell": {"a": 6.334, "b": 6.404, "c": 8.181, "alpha": 90.56, "beta": 105.98, "gamma": 113.03}, "sites": [["Mg", "1a", 0, 0, 0], ["Mg", "1a", 0.1155, 0.2905, 0.6932], ["Mg", "1a", 0.7763, 0.8852, 0.3588], ["In", "1a", 0.1097, 0.8075, 0.6752], ["In", "1a", 0.1844, 0.3496, 0.3351], ["In", "1a", 0.5044, 0.4983, 0.0518], ["In", "1a", 0.5697, 0.7152, 0.6788], ["In", "1a", 0.7072, 0.3596, 0.4225], ["In", "1a", 0.9558, 0.4822, 0.9618], ["Sn", "1a", 0.2644, 0.8655, 0.3226], ["Sn", "1a", 0.5215, 0.0123, 0.0178]]}}, "notes_on_the_results": {"notes": ["The values with spin–orbit coupling rest on a further run, with no atom moved. All the others leave it out. The coupling's change in the states at the Fermi level is only rough, above all near a band's edge, since its tetrahedra aren't corrected for the bands' curvature.", "The crystal's relaxation moved far from the starting structure.", "Started from a learned potential's guess instead, DFT relaxes the crystal into another form, which isn't clearly lower.", "No moments survive from a start with parallel spins."]}, "run_times": {"relaxation_and_ground_state": ["The learned potential PET-MAD, first guess at the structure, which DFT may not use (11 atoms): 12 s on 4 vCPUs (AMD EPYC).", "r²SCAN single point (11 atoms, 48 k-points, spin-polarised): 46 s on 4 vCPUs (Intel Xeon).", "r²SCAN single point, 7 runs (11 atoms): from 10 s (140 k-points, light settings) to 38 s (384 k-points) on 16 vCPUs (AMD EPYC), summing to 2.2 min.", "r²SCAN relaxation, 7 runs (11 atoms): from 16 s (144 k-points, 2 steps) to 3.1 min (336 k-points, 18 steps) on 16 vCPUs, summing to 7.1 min.", "r²SCAN single point with band energies (11 atoms, 196 k-points, bands at 434 k-points): 44 s on 16 vCPUs (AMD EPYC).", "r²SCAN single point with density of states (11 atoms, 75 k-points, 600-point k-mesh for the density of states): 22 s on 16 vCPUs (AMD EPYC).", "r²SCAN+SOC single point with density of states (11 atoms, 75 k-points, 600-point k-mesh for the density of states): 93 s on 16 vCPUs (AMD EPYC).", "Together these used 3.3 vCPU-hours."]}}